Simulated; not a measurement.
{"formula": "NbBr5", "space_group": "P-1", "property": "relaxed structure and ground state", "method": {"name": "PBE0", "program": "dft", "in_general": "The crystal is relaxed with density functional theory in a plane-wave PAW code, using PBE0, a hybrid functional with a quarter of exact exchange, with spin. DFT starts from a learned potential's guess (PET-MAD or PET-OMat) where that lies near the starting structure, and from the starting structure too where the guess goes far. A few collinear magnetic orders are tried wherever a moment survives, and the relaxation keeps the starting symmetry unless such an order lowers it. All this is at 0 K, for perfectly ordered crystals, without zero-point energy, spin–orbit coupling, a Hubbard U or long-range dispersion forces. Here r²SCAN relaxes each crystal first and searches its magnetic orders. PBE0 then relaxes it again on a coarser k-mesh, and its energy is corrected to the usual mesh by the change that r²SCAN shows between the two. In HSE06, where we tested it, that leaves an error of about 2 meV per atom in an insulator, and up to 20 in a metal. Where both functionals give a crystal no moments and a gap of over 0.15 eV, and r²SCAN shows that the coarser mesh displaces its structure, that is corrected in the same way."}, "caution": "Some of these results are doubtful; see the notes after them.", "structure": {"cell": {"a": 7.269, "b": 7.838, "c": 10.215, "alpha": 110.08, "beta": 90.52, "gamma": 116.25}, "sites": [["Nb", "2i", 0.0974, 0.2093, 0.2147], ["Br", "2i", 0.0706, 0.8246, 0.5862], ["Br", "2i", 0.1088, 0.6489, 0.8569], ["Br", "2i", 0.217, 0.1663, 0.958], ["Br", "2i", 0.2799, 0.0181, 0.2386], ["Br", "2i", 0.4074, 0.5401, 0.3181]], "relaxed_in": "PBE0", "starting_structure": "a measured one from the Crystallography Open Database", "before_relaxation": {"space_group": "P-1", "cell": {"a": 6.461, "b": 7.031, "c": 9.584, "alpha": 108.84, "beta": 90.89, "gamma": 116.16}, "sites": [["Nb", "2i", 0.1066, 0.2225, 0.2237], ["Br", "2i", 0.0778, 0.815, 0.5637], ["Br", "2i", 0.1233, 0.6183, 0.8526], ["Br", "2i", 0.2479, 0.1873, 0.9552], ["Br", "2i", 0.3074, 0.0057, 0.2482], ["Br", "2i", 0.4542, 0.5844, 0.3336]]}}, "values": {"volume_Å3_per_atom": 40.11, "density_g_per_cm3": 3.4, "formation_energy_eV_per_atom": -0.999, "band_gap_eV": 3.45, "least_direct_gap_eV": 3.47, "magnetic_order": "none"}, "measured": ["Measured at 215 K: a = 6.461 Å, b = 7.031 Å, c = 9.584 Å, α = 108.84°, β = 90.89° and γ = 116.16° (Tragl and Meyer, Zeitschrift für Kristallographie - New Crystal Structures 222, 161, 2007; COD 8102968). The relaxed volume is 32.4% larger. In the measured cell, the relaxed fractional coordinates put every atom within 0.31 Å of its measured place."], "notes_on_the_results": {"notes": ["Relaxed NbBr₅: space group P-1, 12 atoms in the primitive cell, 40.11 Å³ per atom, 3.40 g/cm³", "Neighbours: Nb has 6 Br at 2.41 to 2.73 Å [NbBr₆ octahedron, uneven bonds, angles 78 to 104°]. Br1 has 1 Nb at 2.41 Å. Br2 has 1 Nb at 2.46 Å. Br3 has 2 Nb at 2.72 and 2.73 Å (102° apart). Br4 has 1 Nb at 2.46 Å. Br5 has 1 Nb at 2.41 Å.", "The strongest bonds, judged by their lengths, form separate Nb₂Br₁₀ groups, and the shortest contact between those is Br–Br at 4.18 Å.", "Formation energy: −0.999 eV per atom, from bcc Nb (space group Im-3m) and solid Br₂ (space group Cmce).", "Magnetism: no moments.", "r²SCAN had relaxed the crystal to 33.42 Å³ per atom.", "Band gap (PBE0): 3.45 eV, indirect, from a point near k = (0.33, −0.44, 0.43) to a point near k = (0.37, 0.17, −0.42). The least direct gap is 3.47 eV, at a point near k = (0.33, −0.44, 0.3). On this structure r²SCAN's gap is 1.98 eV, and direct. Here k is in the reciprocal axes of the conventional cell."], "on_the_method": {"caveats": ["Its layers, chains or molecules are all but unbound in this functional, so its volume probably depends on where the relaxation stopped."]}}, "run_times": {"this_calculation": ["r²SCAN single point, 2 runs (12 atoms): 6 s (12 k-points) and 15 s (24 k-points, spin-polarised) on 4 vCPUs (AMD EPYC).", "r²SCAN single point (12 atoms, 90 k-points): 5 s on 16 vCPUs (AMD EPYC).", "r²SCAN relaxation, 2 runs (12 atoms): 9 s (120 k-points, 2 steps) and 10 s (24 k-points, 7 steps) on 16 vCPUs (Intel Xeon).", "PBE0 relaxation, 2 runs (12 atoms): 14 s (12 k-points, 2 steps) and 3.6 min (18 k-points, 11 steps) on 16 vCPUs.", "r²SCAN single point with band energies, 2 runs (12 atoms, 24 k-points): 7 s (bands at 69 k-points) and 9 s (bands at 92 k-points) on 16 vCPUs.", "r²SCAN single point with band energies (12 atoms, 24 k-points, bands at 15 k-points): 11 s on 4 vCPUs (AMD EPYC).", "PBE0 single point with band energies (12 atoms, 24 k-points, bands at 4 k-points): 15 s on 32 vCPUs (AMD EPYC).", "Together these used 82 vCPU-minutes."]}}